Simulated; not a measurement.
{"formula": "Sr2NiF8", "space_group": "C2/m", "property": "Bader charges", "method": {"name": "r²SCAN+U (U = 2.4 eV on Ni), with Bader's analysis of the density", "program": "our DFT code", "known_error": "In our tests on over 100 crystals, our DFT code's and VASP's mean charges of an element differed by 0.01 e in the median, and by about 0.3 e at most, in perchlorates, where our DFT code's match a calculation with all the electrons."}, "notes": ["Sites are numbered by element in the order of the structure's list, and are given only where an element's atoms differ by 0.05 e or more.", "A Bader charge is not an oxidation state: in a salt it's usually smaller, and in an alloy it also counts how the atoms share the space.", "Our own script averages the atoms' charges, and gives any maximum of the density on a bond between two like atoms of a non-metal or metalloid to those atoms.", "The remaining notes are on the crystal's structure and ground state.", "In a compound of low-spin Fe, Co or Ni without moments, the gap in r²SCAN+U can be too wide as well as too narrow."], "values": {"mean_charges_e": {"Sr": 1.74, "Ni": 1.92, "F": -0.68}, "charges_of_unlike_sites_e": {"F1": -0.6, "F2": -0.84, "F3": -0.63}, "mean_basin_volumes_Å3": {"Sr": 16.5, "Ni": 6.0, "F": 15.1}}, "structure": {"cell": {"a": 9.806, "b": 7.458, "c": 4.65, "beta": 109.89}, "sites": [["Sr", "4i", 0.3352, 0, 0.6445], ["Ni", "2a", 0, 0, 0], ["F", "4i", 0.11, 0, 0.7706], ["F", "4i", 0.4072, 0, 0.1943], ["F", "8j", 0.1161, 0.1668, 0.2375]], "relaxed_in": "r²SCAN+U (U = 2.4 eV on Ni)", "starting_structure": "a calculated one from the Alexandria database"}, "ground_state": {"method": "r²SCAN+U", "program": "our DFT code", "energy_above_hull_meV_per_atom": 52, "magnetic_order": "none"}, "run_times": {"this_property": ["Our DFT code, r²SCAN+U single point with Bader charges (11 atoms, 256 k-points): 19 s on 4 vCPUs (AMD EPYC)."]}}